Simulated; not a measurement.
{"formula": "U2Pt2Sn", "space_group": "P4_2/mnm", "property": "Mössbauer parameters", "of": {"nucleus": "119Sn"}, "method": {"name": "r²SCAN", "program": "dft", "known_error": "In our tests its isomer shifts missed 27 measured ones by 0.12 mm/s on average, and its splittings were typically a quarter off, and too large for tin(II)."}, "notes": ["The parameters are for atoms at rest. Velocities are for the γ ray of 23.87 keV. The splitting has the sign of eQVzz, for the excited level's tabulated quadrupole moment Q of −132 mb (Stone, IAEA, INDC(NDS)-0833, 2021).", "The hyperfine field rests on the calculated magnetic order, leaves out its orbital and dipolar parts, and isn't given as a value. At Sb in Pd₂MnSb it was 15% too large (Phys. Rev. C 13, OSTI 7362589).", "The isomer shift is against CaSnO₃ or SnO₂, from the density at the nucleus by a straight line that is fitted to the measured shifts of 27 sites. How well it ranks similar crystals hasn't been tested.", "Spin–orbit coupling is left out, which can move the gradients at and beside U, Pt and Sn. In our tests it moved some heavy elements' by next to nothing, and Bi's in Bi₂Se₃ by over half.", "The gradients are those of the magnetic state, whose order, uneven filling of the orbitals or slight distortion can give a site a gradient or an asymmetry that the structure's symmetry forbids.", "The remaining notes are on the crystal's structure and ground state.", "A partly filled 5f shell has several states in r²SCAN, and a calculation can end in one that is up to 0.1 eV per atom above the lowest, with another gap and another ranking of the magnetic orders. In our tests, r²SCAN's volumes for metals with moments on uranium ran from 4% too small to 7% too large.", "DFT can miss strong correlation in the 5f bands of uranium, so the real states at the Fermi level may be quite different.", "r²SCAN can give a metal moments that are too large, or that the real one lacks, and can choose the wrong order."], "caution": "The crystal's structure or ground state is in some doubt; see the notes after the results.", "values": {"sites": {"Sn": {"isomer_shift_mm_per_s": 1.92, "quadrupole_splitting_mm_per_s": -0.16, "Vzz_1e21_V_per_m2": 1.96, "asymmetry": 0, "Vzz_axis": "along c", "contact_hyperfine_field_T": null}}}, "structure": {"cell": {"a": 7.802, "c": 7.412}, "sites": [["U", "4f", 0.1676, 0.1676, 0], ["U", "4g", 0.3202, 0.6798, 0], ["Pt", "8j", 0.3712, 0.3712, 0.2376], ["Sn", "4d", 0, 0.5, 0.25]], "relaxed_in": "r²SCAN", "starting_structure": "a calculated one from the Materials Project"}, "ground_state": {"method": "r²SCAN", "program": "dft", "energy_above_hull_meV_per_atom": 0, "magnetic_order": "ferrimagnetic", "kind_of_order_is_decided_in_this_method": false}, "notes_on_the_results": {"notes": ["At Sn the calculation gives a contact hyperfine field of size 1.6 T.", "By Löwdin's projections, Sn's valence shell holds 1.35 s and 2.68 p electrons, of which the p orbital along the axis of Vzz holds 0.86 electrons, and the two across it 0.91 each on average. These counts move charge from anions to cations, so they compare only between sites with like neighbours, and to about 0.03 electron. In our tests an imbalance of under 0.2 electron followed the gradient poorly. In a few test crystals an s electron was worth about +3.6 mm/s of shift, and a p electron −0.4.", "The remaining notes are on the crystal's structure and ground state.", "The ground state's moments on uranium are the spins alone, without the orbital moments that spin–orbit coupling brings. The real moments on uranium, and their order, may be quite different, and in many such metals they vanish.", "The magnetic order is undecided, since the lowest states are too close to rank with confidence. Its opposed U moments are equal, as in an antiferromagnet, and it counts as ferrimagnetic only because no symmetry relates their sites.", "Spin–orbit coupling takes the ground state's density of states at the Fermi level from 0.77 to 0.93 per eV per atom. So large a change may come from a sharp peak, and is then unreliable."]}, "run_times": {"this_property": ["r²SCAN single point with electric field gradients, 2 runs (20 atoms, spin-polarised): 2.6 min (200 k-points) and 4.8 min (384 k-points) on 16 vCPUs (AMD EPYC).", "r²SCAN single point (20 atoms, 200 k-points, spin-polarised): 2.4 min on 16 vCPUs (AMD EPYC).", "Together these used 2.6 vCPU-hours."]}}